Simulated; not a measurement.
{"formula": "CsLiHgTe2", "space_group": "I-4m2", "property": "point defect", "of": {"defect": "Hg on Cs's site"}, "method": {"name": "r²SCAN+rVV10 supercell at one k-point, searched from several starting structures in PBEsol, corrected for its size, and set against HSE06's band edges", "program": "VASP 6.6.1, with our DFT code for the band edges and the permittivity, and pydefect 0.10.1 for the correction"}, "notes": ["Charges from +1 to −1 were calculated, in a supercell of 50 atoms whose images lie 10.7 Å apart. There, at one mean-value k-point, away from Γ, VASP relaxed 13 defect structures with PBEsol, and then, with r²SCAN+rVV10, the best at each charge that the defect held. A relaxation stops, often at its first step in the second functional, once it is predicted to gain under 4 meV more in the first or 8 meV in the second, and that gain is counted. One that runs out of steps may have up to 50 meV left. The size correction (after Kumagai and Oba) uses a static permittivity of 10.1 to 13.8 by axis.", "Only the nearest neighbours are listed, so longer bonds may be left out.", "The remaining notes are on the crystal's structure and ground state.", "Without spin–orbit coupling, a narrow gap in r²SCAN+rVV10 of a compound of Sb, Te, Hg or Tl can be too wide as well as too narrow.", "With spin–orbit coupling a gap in r²SCAN+rVV10 is usually too narrow, so it needn't be nearer the real one than the gap without."], "caution": "Some of these results are doubtful; see the notes after them.", "values": {"host_band_gap_eV": 1.5, "stable_charges": [1, -1], "further_charges_may_be_stable": true, "transition_levels": [{"charges": "+1/-1", "above_valence_band_eV": 0.34, "below_conduction_band_eV": 1.16}], "formation_energy_with_fermi_level_at_valence_band_top_eV": {"+1": 0.67, "-1": 1.34}, "formation_energy_with_fermi_level_in_mid_gap_eV": 0.59, "growth_for_these_energies": {"favours_the_defect": "most", "chemical_potentials_from_elements_at_0_K_eV": {"Hg": 0.0, "Cs": -2.36}, "in_equilibrium_with": ["elemental Hg", "solid Li₂Te from the Materials Project", "solid HgTe from the Materials Project"]}, "opposite_growth": {"chemical_potentials_from_elements_at_0_K_eV": {"Hg": -0.36, "Cs": -1.77}, "in_equilibrium_with": ["solid Cs₂Te₂ from the Materials Project", "solid CsLiTe (structure by analogy)"], "adds_to_formation_energy_eV": 0.96}}, "structure": {"cell": {"a": 4.621, "c": 15.528}, "sites": [["Cs", "2a", 0, 0, 0], ["Li", "2c", 0, 0.5, 0.25], ["Hg", "2d", 0, 0.5, 0.75], ["Te", "4e", 0, 0, 0.3593]], "relaxed_in": "r²SCAN+rVV10", "starting_structure": "a guess, made by putting other elements into another crystal's structure, and relaxing or resizing it with learned potentials"}, "ground_state": {"method": "r²SCAN+rVV10", "program": "our DFT code", "energy_above_hull_meV_per_atom": 0, "magnetic_order": "none"}, "notes_on_the_results": {"notes": ["Aligned by the mean electrostatic potential, HSE06's valence-band top lies 0.23 eV below r²SCAN+rVV10's, and its conduction-band bottom 0.17 eV above r²SCAN+rVV10's, whose gap is 1.10 eV with the supercell's settings. These values leave out spin–orbit coupling, which narrows the ground state's gap by 0.22 eV. Unless it is said below, a deep level stays put while those edges move, so its depth changes by that edge's shift.", "The level (+1/−1) takes more than one electron at once, but there the charge 0 lies 0.10 eV higher with its hole self-trapped (and its self-interaction taken out), so near that a negative U isn't shown.", "At a charge of +1, it has 4 Te at 2.88 to 3.33 Å, 2 Li at 3.36 Å, 2 Hg at 3.50 Å and 3 Cs at 4.80 Å, where Cs had 8 Te at 3.93 Å, 4 Li at 4.52 Å, 4 Hg at 4.52 Å and 4 Cs at 4.62 Å (of which 1 Cs is now 4.87 Å away, 2 Li are now 6.01 to 6.05 Å away, 2 Hg are now 5.74 to 6.03 Å away and 4 Te are now 4.99 to 5.14 Å away), and lies 1.7 Å off the site. At a charge of −1, it has 8 Te at 3.81 to 4.04 Å, 4 Hg at 4.40 to 4.63 Å, 4 Li at 4.41 to 4.63 Å and 4 Cs at 4.42 to 4.51 Å, where Cs had 8 Te at 3.93 Å, 4 Li at 4.52 Å, 4 Hg at 4.52 Å and 4 Cs at 4.62 Å.", "The following capture's numbers are only for information, and aren't settled, since one of its two states is never stable. At a charge of 0 the defect can capture an electron from the conduction-band bottom, which frees 1.26 eV. The atoms then move, by 16.4 amu^½ Å in mass-weighted distance, and give 0.65 eV to phonons, so the emission peaks at 0.61 eV. Of that relaxation, 0.10 eV is the correction for the cell's size, mostly for the ions' polarisation beyond it. The motion and its forces are only those within the cell. By the forces that set off that motion, the phonons' mean energy is 10 meV, and so the Huang–Rhys factor is 64. That makes the band 0.19 eV wide at half its height in the cold, and 0.43 eV at 300 K. The two states' parabolas cross 0.14 eV up, which is the classical barrier to capture without light. Any error in HSE06's gap passes into these energies. This capture is at the level (0/−1), 0.24 eV above the valence-band top and 1.26 eV below the conduction-band bottom. That isn't among the levels above, since the state at a charge of 0 misses being stable by 0.10 eV where it comes nearest. In that state the hole traps itself. 35% of its orbital is on one Hg, with 25% in all on two Te nearby. The Hg's 8 bonds to Te, of 3.81 to 4.04 Å, change by between −0.75 and +1.04 Å. The Hg moves 1.12 Å relative to those neighbours.", "With the Fermi level at the valence-band top, the formation energy is 1.10 eV at a charge of 0. By these runs that charge is never stable.", "With the Fermi level less than 0.16 eV below the conduction-band bottom its energy is below zero, so it would form until it had pushed the Fermi level back.", "The remaining notes are on the crystal's structure and ground state.", "Learned potentials relaxed some other structures of this formula and put them higher, and DFT didn't calculate them, so one may still be lower."], "on_the_method": {"known_error": "This sort of defect wasn't checked systematically, but donors' levels deeper than 0.1 eV were 0.4 eV from measured ones on average, and anion vacancies' 0.6 eV; formation energies were 0.5 eV off for Schottky and Frenkel pairs, nearly all in halides, and a like calculation of neutral oxygen vacancies was 0.8 eV off."}}, "run_times": {"this_property": ["Our DFT code, r²SCAN single point, 2 runs (5 atoms): 5 s (75 k-points) and 7 s (243 k-points) on 4 vCPUs (Intel Xeon).", "Our DFT code, r²SCAN single point with band energies, 3 runs (5 atoms): from 9 s (75 k-points, bands at 3 k-points) to 16 s (75 k-points, bands at 54 k-points) on 4 vCPUs (Intel Xeon), summing to 36 s.", "Our DFT code, HSE06 single point (5 atoms, 147 k-points): 51 s on 16 vCPUs (Intel Xeon).", "Our DFT code, r²SCAN DFPT Γ-point phonons, permittivity and Born charges with their ground state (5 atoms, 147 k-points, 588-point k-mesh for the density and further k-points of its own for the field's response): 61 s on 16 vCPUs (Intel Xeon).", "pydefect, finite-size charge corrections, 15 runs: 1 to 4 s each on 4 vCPUs (AMD EPYC), summing to 40 s.", "Its runs, timed or not, include those on the perfect crystal, and any on an element, but not those behind its hull of competing phases."]}}